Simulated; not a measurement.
{"formula": "TaFeNi", "space_group": "Imma", "property": "orbital make-up of the electronic states", "method": {"name": "r²SCAN, with Löwdin's projections of the states", "program": "our DFT code", "known_error": "In our tests on 61 crystals, our DFT code and VASP agreed within 0.05 eV on a centre and 1 point on a share nine times in ten, but another choice of orbitals often changes a share by 10 to 60% of itself, and typically moves a centre by 0.1 eV, or by 0.3 for an early metal's d and 0.7 for a metal's p."}, "notes": ["Our DFT code projects the states on free atoms' orbitals, made orthogonal by Löwdin's method, and our own script averages over energy, so counts and shares are approximate.", "A shell's centre is the mean energy of the middle 80% of its filled states, over all its element's atoms, and its marks are the means around their 10% and 90% points. Its count includes its share of the bonds, so a formally empty shell has one too.", "Energies are from the Fermi level, and states are counted down to −12 eV, or −17 for Ta 5d. A shell may have gaps between its marks, so its centre is a mean and needn't be a level. Weight in a distant band can pull a mark far out, and the centre too.", "Densities of states are of both spins, and are converged to about 5%, except beside narrow peaks and in dips. Those at the Fermi level are averaged over about 0.1 eV, so beside a steep edge they take in its tail.", "The rest of the states lies in shells that aren't named, such as most elements' outer s, or in no orbital, as between the atoms. Most metals' empty p shells aren't projected on, so their neighbours' counts and shares take in part of that weight.", "These states are calculated without spin–orbit coupling, which would split Ta 5d.", "The remaining notes are on the crystal's structure and ground state.", "r²SCAN puts the magnetic metals Cr, Fe and Co too low in energy beside many of their compounds, so one that has been made can seem unstable, most of all where that element is among its competing phases.", "r²SCAN can give a metal moments that are too large, or that the real one lacks, and can choose the wrong order."], "caution": "The crystal's structure or ground state is in some doubt; see the notes after the results.", "values": {"filled_shells": {"Ta 5d": {"electrons_per_atom": 4.1, "centre_eV": -2.59, "lower_mark_eV": -5.1, "upper_mark_eV": -0.4}, "Fe 3d": {"electrons_per_atom": 6.7, "centre_eV": -2.87, "lower_mark_eV": -4.8, "upper_mark_eV": -0.8}, "Ni 3d": {"electrons_per_atom": 8.8, "centre_eV": -2.58, "lower_mark_eV": -4.2, "upper_mark_eV": -0.9}}, "states_at_the_fermi_level_per_eV_per_atom": 1.17, "mean_states_per_eV_per_atom_in_ranges_from_the_fermi_level": {"−1.5 to 0 eV": 1.06, "−0.3 to 0 eV": 1.16, "0 to 0.3 eV": 1.16, "0 to 1.5 eV": 0.95}, "shares_at_the_fermi_level_percent": {"Ta 5d": 39, "Ni 3d": 28, "Fe 3d": 24, "the rest": 9}, "states_at_the_fermi_level_per_eV_per_atom_of_its_element": {"Ta 5d": 1.36, "Fe 3d": 0.86, "Ni 3d": 0.99}}, "structure": {"cell": {"a": 4.748, "b": 4.799, "c": 6.853}, "sites": [["Ta", "4e", 0, 0.25, 0.6235], ["Fe", "4c", 0.25, 0.25, 0.25], ["Ni", "4a", 0, 0, 0]], "relaxed_in": "r²SCAN", "starting_structure": "a calculated one from the Alexandria database"}, "ground_state": {"method": "r²SCAN", "program": "our DFT code", "energy_above_hull_meV_per_atom": 81, "magnetic_order": "antiferromagnetic"}, "notes_on_the_results": {"notes": ["Within 1.5 eV of the Fermi level the density of states, per eV and atom and averaged over about 0.1 eV, is highest (1.56) at −1.45 eV. Within 1.5 eV of the Fermi level it is lowest (0.59) at the upper end of that range.", "The remaining notes are on the crystal's structure and ground state.", "In its magnetic order, a distortion strains the crystal by up to 0.3%, which is averaged out in the structure that is given."]}, "run_times": {"this_property": ["Our DFT code, r²SCAN single point with density of states (12 atoms, 9×9×9 k-mesh, 17×17×17 k-mesh for the density of states, spin-polarised): 4.0 min on 16 vCPUs (Intel Xeon)."]}}